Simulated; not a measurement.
{"formula": "Ca2GaIrO6", "space_group": "P2_1/c", "property": "relaxed structure and formation energy", "method": {"name": "r²SCAN", "program": "Our DFT code, and our DFT code for spin–orbit coupling, in r²SCAN's locally collinear form", "known_error": "On oxides and halides in our tests, it missed measured formation enthalpies by 0.07 eV per atom and volumes by 1% on average. Its competing phases and elements may have used any of our builds. Put on one zero, their energies agreed within 0.13 meV per atom in nine of ten, but about one magnetic run in fifty ended in another state."}, "notes": ["A learned potential took the relaxation's first steps, and DFT finished it. No distortion of lower symmetry was looked for, except any that an order of spins or orbitals brings, so the crystal may be unstable against one.", "The values with spin–orbit coupling rest on a further run, with no atom moved and the spins started along c. All the others leave it out. In our tests on six compounds, our DFT code and VASP differed by 0.01 eV per atom on average in the coupling's effect on the formation energy.", "The hull is built from a list of measured and predicted phases of these elements, in the same method. Most of those were relaxed by a learned potential and then loosely by DFT, which in a few left the potential's cell as it was.", "In our tests the cohesive energies of 22 transition metals missed by 0.4 eV per atom on average, and a compound carries its elements' errors in proportion.", "A label such as O1 counts that element's sites, in the structure's order.", "The formation energy is relative to fcc Ca, α-Ga, fcc Ir and O₂ molecules.", "Our list of phases has no other structure of this formula, so none was compared.", "Its gap is called direct or indirect in the zone of the magnetic cell, which is twice as large as the crystal's primitive cell and folds its bands.", "The magnetic orders were compared without spin–orbit coupling, which is strong on Ir, and can change which is lowest.", "r²SCAN can choose the wrong magnetic order, or give one to a crystal that really has none."], "caution": "Some of these results are doubtful; see the notes after them.", "values": {"formation_energy_eV_per_atom": -2.163, "energy_above_hull_meV_per_atom": 29, "cohesive_energy_eV_per_atom": 5.28, "band_gap_eV": 0.26, "gap_is_direct": false, "least_direct_gap_eV": 0.27, "density_g_per_cm3": 6.5, "volume_Å3_per_atom": 11.19, "magnetic_order": "antiferromagnetic", "kind_of_order_is_decided_in_this_method": true, "net_moment_μB_per_formula_unit": 0.0, "formation_energy_with_spin_orbit_eV_per_atom": -2.181, "band_gap_with_spin_orbit_eV": 0.29, "dimensions_of_bonding": 3, "is_polar": false, "nearest_neighbours_Å": {"Ir–O": 1.93, "Ga–O": 1.95, "Ca–O": 2.3}, "neighbours": {"Ca": "8 O at 2.30 to 2.67 Å [2 more O at 3.12 to 3.20 Å]", "Ga": "6 O (2 at 1.95, 2 at 1.96 and 2 at 2.02 Å) [GaO₆ octahedron]", "Ir": "6 O (2 at 1.93, 2 at 1.99 and 2 at 2.00 Å) [IrO₆ octahedron]", "O1": "1 Ga at 1.95 Å, 1 Ir at 1.99 Å (Ga–O–Ir 151°) and 2 Ca at 2.30 and 2.38 Å", "O2": "1 Ga at 1.96 Å, 1 Ir at 2.00 Å (Ga–O–Ir 150°) and 3 Ca (1 at 2.32, 1 at 2.55 and 1 at 2.67 Å)", "O3": "1 Ir at 1.93 Å, 1 Ga at 2.02 Å (Ir–O–Ga 151°) and 3 Ca (1 at 2.36, 1 at 2.57 and 1 at 2.66 Å)"}, "shortest_distances_of_other_pairs_Å": {"Ca–Ga": 3.09, "Ca–Ir": 3.12, "Ca–Ca": 3.74, "Ga–Ir": 3.82}, "lowest_mixture_of_other_formulas": [{"formula": "Ca5Ir3O12", "space_group": "P-62m", "share_of_atoms": 0.5, "formation_energy_eV_per_atom": -2.159, "structure_is_from": "OQMD"}, {"formula": "Ga2O3", "space_group": "C2/m", "share_of_atoms": 0.25, "formation_energy_eV_per_atom": -2.087, "structure_is_from": "the Materials Project"}, {"formula": "Ca3IrO6", "space_group": "R-3", "share_of_atoms": 0.25, "formation_energy_eV_per_atom": -2.364, "structure_is_from": "OQMD"}], "energy_above_that_mixture_meV_per_atom": 29}, "structure": {"cell": {"a": 5.357, "b": 5.471, "c": 9.36, "beta": 125.3}, "sites": [["Ca", "4e", 0.2593, 0.0529, 0.7476], ["Ga", "2a", 0, 0, 0], ["Ir", "2d", 0.5, 0, 0.5], ["O", "4e", 0.1578, 0.0234, 0.247], ["O", "4e", 0.2498, 0.7072, 0.0489], ["O", "4e", 0.3481, 0.21, 0.0431]], "relaxed_in": "r²SCAN", "before_relaxation": {"source": "a calculated one from the Alexandria database", "space_group": "P2_1/c", "cell": {"a": 5.413, "b": 5.561, "c": 9.414, "beta": 125.04}, "sites": [["Ca", "4e", 0.2619, 0.0546, 0.7488], ["Ga", "2a", 0, 0, 0], ["Ir", "2d", 0.5, 0, 0.5], ["O", "4e", 0.1571, 0.027, 0.25], ["O", "4e", 0.249, 0.7026, 0.0472], ["O", "4e", 0.35, 0.2046, 0.0493]]}}, "notes_on_the_results": {"notes": ["Through its 8 O, Ca shares faces with 1 Ga and 1 Ir, edges with 4 Ca, 2 Ga and 2 Ir, and corners with 6 Ca, 1 Ga and 1 Ir. Through its 6 O, Ga shares faces with 2 Ca, edges with 4 Ca, and corners with 2 Ca and 6 Ir. Through its 6 O, Ir shares faces with 2 Ca, edges with 4 Ca, and corners with 2 Ca and 6 Ga.", "Spin–orbit coupling changes the gap by at most a third, and on average narrows the direct gaps by under a third of the least one, so the bands are taken not to be inverted by it.", "Without a U, the gap in r²SCAN of a compound with moments on an open d shell can be several times too narrow.", "By the formula's charges, its Ir has four 5d electrons, and in an octahedron spin–orbit coupling usually leaves such an ion with no moment (J = 0). So the real crystal may well have no moments on Ir, and no order of them. In our tests K₂OsBr₆ and Ba₂YIrO₆ kept their moments even with the coupling, though both are really non-magnetic (Warzanowski et al., doi:10.1103/PhysRevB.108.125120, 2023; and Hammerath et al., arXiv:1707.06027, 2017).", "The two runs' gaps are 0.29 eV with the coupling and 0.27 eV without it. The gap with the coupling is given as it stands, so its difference from the ground state's own gap includes the change of PAW data. With the coupling, single spins ended up to 34° from their starting order and axis, so its changes include that.", "With spin–orbit coupling, Ir's spin density can point many ways within each atom, and r²SCAN has no unique form for that. The run with it takes the locally collinear form, which follows the spin's direction at each point. The gap and Ir's spin can depend strongly on that choice, and on the code. The projected form, which is our DFT code's default and takes only the spin along one axis, tends to give narrower gaps, and the multicollinear form wider ones. None is known to be the most accurate. We haven't tested this form's energies or densities of states against another code."]}, "run_times": {"relaxation_and_ground_state": ["The learned potential PET-MAD, first guess at the structure, which DFT may not use (20 atoms): 13 s on 4 vCPUs (AMD EPYC).", "Our DFT code, r²SCAN single point, 2 runs (20 atoms): 14 s (108 k-points, light settings) and 20 s (36 k-points, spin-polarised) on 4 vCPUs (AMD EPYC).", "Our DFT code, r²SCAN single point, 14 runs (spin-polarised): from 9 s (20 atoms, 108 k-points, light settings) to 2.2 min (40 atoms, 240 k-points) on 16 vCPUs (AMD EPYC), summing to 8.0 min.", "Our DFT code, r²SCAN relaxation, 2 runs (spin-polarised): 42 s (40 atoms, 48 k-points, 5 steps) and 48 s (20 atoms, 200 k-points, 8 steps) on 16 vCPUs (AMD EPYC).", "Our DFT code, r²SCAN single point with band energies, 2 runs (40 atoms, 240 k-points, spin-polarised): 2.3 min (bands at 29 k-points) and 4.1 min (bands at 110 k-points) on 16 vCPUs (AMD EPYC).", "Our DFT code, r²SCAN single point with band energies (40 atoms, 36 k-points, bands at 14 k-points, spin-polarised): 63 s on 16 vCPUs (Intel Xeon).", "Our DFT code, r²SCAN+SOC single point with band energies (40 atoms, 36 k-points, bands at 14 k-points, with a search for the band edges over many further k-points): 8.5 min on 16 vCPUs (Intel Xeon).", "Together these used 6.8 vCPU-hours."]}}